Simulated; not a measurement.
{"formula": "Ca2Si5N8", "space_group": "Cc", "property": "electronic permittivity and Born charges", "method": {"name": "HSE06 perturbation theory, with the ions held, on the structure from r²SCAN", "program": "dft", "known_error": "In our tests of HSE06 on 19 crystals without moments, the electronic permittivity was typically 2% from the measured one, and at worst 35% too low."}, "notes": ["Those differ slightly, which adds to the error of any difference between the runs, and can by itself fail a check.", "The indices and the reflectance, at normal incidence, hold well below the gap and above the vibrations, and the polarisability is by Clausius and Mossotti's relation. A single permittivity is a mean over directions, and the single index and the reflectance follow from the mean electronic permittivity. The principal indices are listed lowest first, and the birefringence is their spread.", "Tensors have x along a and y in the plane of a and b, and a Born tensor is that of the atom at its site's listed position, with a row for each direction of the field. An element's sites are numbered in the structure's order.", "The structure's stability wasn't tested in HSE06.", "The remaining notes are on the crystal's structure and ground state.", "The gap in r²SCAN is typically 20 to 30% too narrow, by our tests."], "caution": "Some of these results are doubtful; see the notes after them.", "values": {"electronic_permittivity": 3.92, "refractive_index": 1.98, "principal_refractive_indices": [1.966, 1.984, 1.991], "birefringence": 0.026, "reflectance_below_the_gap": 0.108, "electronic_polarisability_Å3_per_formula_unit": 21.2, "electronic_permittivity_tensor": [[3.96, 0, -0.01], [0, 3.86, 0], [-0.01, 0, 3.94]], "born_charges_e": [{"site": "Ca1", "mean": 2.37, "tensor": [[2.26, -0.13, 0.11], [-0.17, 2.49, -0.09], [0.07, -0.08, 2.34]]}, {"site": "Ca2", "mean": 2.4, "tensor": [[2.28, 0.13, 0.04], [0.17, 2.51, 0.08], [0.03, 0.08, 2.42]]}, {"site": "Si1", "mean": 2.97, "tensor": [[3.64, 0.03, -0.04], [0.02, 2.36, -0.01], [0.05, 0, 2.93]]}, {"site": "Si2", "mean": 3.25, "tensor": [[3.1, -0.19, 0.1], [0.03, 3.18, 0.14], [0.16, 0.12, 3.48]]}, {"site": "Si3", "mean": 3.19, "tensor": [[3.43, 0.07, 0.07], [0.23, 3.13, 0.11], [-0.01, 0.07, 3.01]]}, {"site": "Si4", "mean": 3.23, "tensor": [[3.29, 0.23, -0.1], [0.34, 3.08, 0.21], [-0.03, 0.14, 3.33]]}, {"site": "Si5", "mean": 3.21, "tensor": [[3.4, 0.07, -0.07], [0.25, 3.31, 0.03], [-0.05, -0.04, 2.93]]}, {"site": "N1", "mean": -2.59, "tensor": [[-2.99, 0.13, -0.44], [0.11, -2.07, 0.35], [-0.46, 0.39, -2.72]]}, {"site": "N2", "mean": -2.56, "tensor": [[-3.32, -0.28, -0.04], [-0.32, -2.28, 0.3], [-0.07, 0.29, -2.08]]}, {"site": "N3", "mean": -2.57, "tensor": [[-2.28, -0.57, 0.5], [-0.6, -2.89, -0.35], [0.54, -0.36, -2.54]]}, {"site": "N4", "mean": -2.59, "tensor": [[-2.54, 0.43, 0.51], [0.58, -2.83, 0.14], [0.45, 0.21, -2.38]]}, {"site": "N5", "mean": -2.59, "tensor": [[-2.08, -0.6, -0.06], [-0.54, -2.76, -0.16], [-0.07, -0.29, -2.93]]}, {"site": "N6", "mean": -2.62, "tensor": [[-2.09, 0.52, 0], [0.52, -2.81, 0.07], [0.08, -0.09, -2.94]]}, {"site": "N7", "mean": -2.59, "tensor": [[-2.98, 0.11, -0.49], [0.11, -2.04, 0.38], [-0.55, 0.36, -2.76]]}, {"site": "N8", "mean": -2.52, "tensor": [[-3.11, -0.31, -0.1], [-0.31, -2.36, 0.31], [-0.13, 0.37, -2.1]]}]}, "structure": {"cell": {"a": 14.338, "b": 5.599, "c": 9.679, "beta": 111.99}, "sites": [["Ca", "4a", 0, 0.2361, 0], ["Ca", "4a", 0.1093, 0.2464, 0.6957], ["Si", "4a", 0.0571, 0.1941, 0.3511], ["Si", "4a", 0.2538, 0.0034, 0.061], ["Si", "4a", 0.2552, 0.2904, 0.3159], ["Si", "4a", 0.3549, 0.4977, 0.124], ["Si", "4a", 0.3618, 0.208, 0.866], ["N", "4a", 0.1283, 0.0098, 0.4944], ["N", "4a", 0.1306, 0.3437, 0.271], ["N", "4a", 0.2949, 0.258, 0.1677], ["N", "4a", 0.295, 0.017, 0.4138], ["N", "4a", 0.3027, 0.2476, 0.6737], ["N", "4a", 0.3331, 0.4859, 0.9329], ["N", "4a", 0.4803, 0.4968, 0.7155], ["N", "4a", 0.4861, 0.1395, 0.9275]], "relaxed_in": "r²SCAN", "starting_structure": "a calculated one from the Materials Project"}, "ground_state": {"method": "r²SCAN", "program": "dft", "energy_above_hull_meV_per_atom": 0, "magnetic_order": "none"}, "notes_on_the_results": {"notes": ["The field's k-mesh was a little too coarse. So HSE06's response is corrected by two thirds of the change that r²SCAN shows from that mesh to a converged one, since HSE06's electronic permittivity changed by about that share in our tests. Uncorrected, the mean electronic permittivity is 3.90."]}, "run_times": {"this_property": ["HSE06 single point (30 atoms, 12 k-points): 31 s on 16 vCPUs (AMD EPYC).", "HSE06 DFPT permittivity and Born charges with their ground state (30 atoms, 12 k-points): 12 min on 16 vCPUs (AMD EPYC).", "r²SCAN DFPT permittivity and Born charges with their ground state (30 atoms, 12 k-points): 73 s on 16 vCPUs (AMD EPYC).", "r²SCAN DFPT permittivity and Born charges with their ground state (30 atoms, 30 k-points, further k-points of its own for the field's response): 28 s on 16 vCPUs (AMD EPYC).", "Together these used 3.8 vCPU-hours."]}}